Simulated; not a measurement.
{"material": "amorphous SiO₂/largely crystalline HfO₂ with an oxide layer of Tb, at 10.9×10¹⁴ cations/cm²", "family": "thinner and thicker dipole layers between amorphous silica and largely crystalline hafnia", "design": {"dopant": "Tb", "codopant": null, "share": 50, "cations": 12}, "added_cations_1e14_per_cm2": {"Tb": 10.88}, "method": "Learned potentials made this structure. NEP89 quenched the two films, and PET-MAD relaxed them, and then, with every mass set to 25 u, melted the middle of the stack at 5000 K, held it at 3200 K for 4.5 ps, cooled it to 1400 K in 9 ps and then to 100 K, and relaxed it. r²SCAN in our DFT code at 500 eV (PAW, Γ point, dipole correction) then relaxed it for up to 12 steps, towards 0.12 eV/Å. Atoms tagged 0 stayed where the potentials put them, and those tagged 2 moved as one body. The undoped stacks' and crystalline oxides' values were calculated beforehand in our DFT code, with the same PAW files. A threshold shift is the vacuum step of a blank, which is the same stack with a layer of HfO₂, less this stack's. The learned potential is poor for open 4f shells, so it melted Y in place of Tb, and only the DFT relaxation tells the two apart. There Tb is trivalent, with its 4f electrons held in the core, so their levels are left out of the gap. The blank's layer has as many cations as this one. What HSE06 adds to the blank is taken from a blank with eight. No cell was tested for whether bonds still join the silica to the hafnia.", "check_against_measurements": "At this dose the method failed its check. With La, Al and Y, mean shifts from the blank were 0.37 V off, where predicting no shift gives 0.29, though the three came out in the measured order. From the stack with no layer, which wasn't the check's zero, they were 0.20 V off. The measured values were interpolated or scaled from other doses, and the other elements and quantities are unchecked at this one. No measured shift was compared for Tb.", "limits": "There is no silicon channel, gate metal or fixed charge, and the layer was put at the interface by hand. The potentials have no explicit long-range electrostatics. PET-MAD's energies favour large dipoles more than r²SCAN's do, so it probably exaggerates differences between layers. The slab's free faces can set its gap. The melt's height is fixed by an assumed volume for each oxide, which the added thickness mostly repeats.", "note": "This is one small glass. Its step scatters from glass to glass by 0.6 to 1.2 V, depending on the layer, so only the mean of many is a prediction. A state's shares are as our DFT code divides it among the atoms, and another division would give other shares.", "caution": "Some of these results are doubtful; see the notes after them.", "zero_of_the_shifts": "The blank only adds HfO₂ to HfO₂, which should shift nothing, yet its vacuum step lies 0.41 ± 0.05 V from that of the stack with no layer, for an unknown cause. So the zero of these shifts is unsure by about that much, and those from the blank were mostly more negative than the measured ones.", "threshold_shift_of_all_cells_V": {"mean": -0.633, "standard_error": 0.089, "cells": 128, "mean_from_the_stack_with_no_layer": -0.223}, "r2SCAN": {"vacuum_step_hafnia_less_silica_eV": -2.017, "slab_gap_eV": 3.974, "highest_filled_state_shares": {"O": 0.95, "Si": 0.04, "Hf": 0.0, "Tb": 0.01}, "lowest_empty_state_shares": {"O": 0.41, "Si": 0.0, "Hf": 0.58, "Tb": 0.01}, "threshold_shift_V": -0.007, "largest_force_left_eV_per_angstrom": 0.062, "dopants": {"Tb": {"effective_coordination_number": 5.66, "oxygen_bond_angstrom": 2.293, "share_of_its_oxygens_on_Si": 0.58, "share_of_its_oxygens_on_Hf": 0.42}}, "Si_O_Si_bridges": 37, "oxygens_on_one_Si": 22, "O_O_bonds": 0}, "structure_from_the_learned_potentials": {"cell_angstrom": [10.5, 10.5, 31.0], "elements": "O Si Si Si O O O Si O O O O O O O Si O O Si Si O O Si O O Si O O Si O Si O Si O Si O O O Si O O O O O Si Si O O O Si O O O O Si O O Si O O O O O Si O Si O Si Si Si O O O O O Hf O Hf O O Hf Hf Hf Hf Hf O O O Hf O O O O Hf O Hf O O O O O O O O O O O O O Hf O Hf Hf O Hf Hf O O O O Hf Hf O O O Hf O O Hf O Hf Hf Hf O O O Hf O O O O Hf O O Tb O O O O Tb O O Tb O Tb O O Tb Tb Tb Tb O O O O O O Tb Tb O O Tb O Tb", "tags": "111010100110101011000100100011101000011111101111011010101000010100111010111121111111212121222221221212221222122122211111211122211122221122122121111111111111111111111111111111", "positions_angstrom": [[9.293, 7.038, 11.16], [5.989, 8.767, 10.533], [1.117, 10.164, 11.157], [6.634, 8.382, 7.655], [4.773, 7.751, 10.585], [3.826, 2.789, 8.97], [9.117, 8.279, 13.556], [9.465, 2.589, 8.423], [0.504, 2.255, 7.959], [0.117, 3.601, 12.058], [0.344, 8.978, 10.41], [0.215, 10.23, 7.916], [9.84, 4.87, 14.201], [9.564, 5.928, 6.235], [5.38, 10.251, 10.979], [0.152, 10.073, 6.281], [2.261, 0.204, 14.88], [4.676, 6.031, 13.5], [8.408, 1.641, 5.986], [4.251, 2.934, 7.43], [5.741, 6.997, 7.657], [2.613, 5.895, 15.978], [5.97, 5.375, 7.578], [7.142, 5.053, 6.514], [8.237, 4.3, 10.959], [5.689, 0.572, 6.248], [8.088, 7.968, 7.112], [10.138, 7.206, 8.546], [9.206, 3.07, 11.459], [0.393, 0.148, 12.466], [6.708, 4.388, 10.521], [8.391, 1.663, 7.621], [4.188, 2.937, 10.54], [6.766, 9.087, 9.097], [2.854, 0.858, 6.294], [1.548, 0.157, 5.622], [4.211, 0.313, 5.578], [1.328, 0.886, 10.118], [0.068, 7.389, 10.129], [10.22, 5.4, 19.509], [5.87, 2.972, 10.792], [7.49, 6.464, 13.318], [3.584, 4.232, 11.188], [4.683, 4.481, 7.131], [0.692, 4.297, 13.445], [6.144, 5.523, 13.064], [4.499, 7.205, 18.096], [9.373, 2.288, 10.021], [3.076, 2.492, 6.369], [6.595, 4.525, 17.14], [1.398, 6.603, 10.485], [6.43, 4.784, 9.014], [6.366, 4.02, 13.67], [9.149, 4.119, 8.026], [1.365, 6.843, 16.398], [2.651, 0.53, 7.904], [6.039, 5.521, 11.438], [9.586, 7.378, 7.012], [9.504, 0.503, 5.587], [8.792, 3.213, 5.587], [6.974, 1.133, 5.397], [3.808, 1.646, 11.482], [6.045, 9.573, 6.742], [4.002, 0.053, 11.768], [5.433, 1.809, 7.285], [8.686, 4.574, 6.532], [7.163, 8.503, 11.649], [8.306, 7.595, 12.327], [3.845, 0.546, 14.774], [1.196, 0.878, 8.538], [0.133, 5.822, 16.849], [10.424, 8.464, 6.115], [10.2, 0.28, 19.945], [5.31, 0.336, 18.601], [1.392, 2.7, 21.78], [10.127, 4.162, 21.364], [10.167, 1.31, 23.788], [3.128, 4.098, 21.416], [4.89, 7.907, 21.94], [8.554, 2.661, 21.875], [0.043, 4.094, 17.899], [4.837, 1.424, 20.199], [10.113, 9.331, 21.48], [6.7, 9.083, 21.544], [6.667, 5.09, 25.176], [10.151, 2.83, 19.665], [4.918, 9.042, 25.541], [1.348, 5.205, 21.611], [4.919, 7.674, 24.07], [3.238, 2.727, 19.906], [3.163, 3.839, 23.59], [6.667, 6.557, 23.782], [10.17, 3.839, 23.593], [10.167, 5.088, 25.179], [3.165, 1.31, 23.785], [9.936, 9.721, 17.933], [4.914, 3.792, 25.541], [1.42, 9.038, 25.542], [1.849, 3.536, 17.595], [10.166, 6.558, 23.786], [5.145, 5.168, 21.256], [1.419, 3.791, 25.553], [1.416, 0.981, 25.603], [8.417, 0.984, 25.602], [4.873, 2.709, 21.962], [8.413, 6.236, 25.6], [6.674, 3.837, 23.593], [4.918, 0.982, 25.595], [3.148, 0.202, 19.941], [4.918, 2.423, 24.069], [6.674, 9.086, 23.587], [1.479, 1.339, 20.102], [1.416, 7.673, 24.067], [1.416, 6.235, 25.6], [8.418, 7.675, 24.068], [8.504, 1.491, 20.014], [4.556, 10.364, 16.075], [10.172, 10.478, 16.083], [10.101, 8.264, 19.747], [1.346, 8.041, 21.919], [10.167, 10.335, 25.173], [3.157, 9.413, 21.565], [1.403, 0.025, 21.686], [1.707, 7.818, 17.666], [3.169, 6.559, 23.786], [6.669, 10.338, 25.172], [10.169, 9.087, 23.586], [8.47, 8.033, 21.976], [6.714, 3.942, 21.486], [6.603, 5.293, 18.593], [1.416, 2.426, 24.076], [8.419, 2.427, 24.074], [3.166, 10.334, 25.172], [8.422, 3.793, 25.551], [9.831, 2.85, 16.571], [1.41, 0.438, 18.078], [3.166, 5.087, 25.177], [6.671, 1.309, 23.782], [3.235, 8.179, 20.017], [4.919, 6.235, 25.603], [8.42, 9.041, 25.543], [4.861, 6.852, 20.047], [3.166, 9.086, 23.585], [6.622, 7.897, 19.929], [9.079, 6.722, 15.287], [7.154, 1.377, 14.835], [1.922, 5.328, 13.164], [7.067, 2.969, 17.147], [1.436, 3.227, 14.469], [3.52, 4.359, 14.455], [8.279, 5.146, 21.164], [8.902, 8.059, 17.347], [3.597, 5.151, 17.725], [6.669, 2.46, 20.018], [6.213, 1.839, 13.02], [4.198, 2.134, 14.632], [8.125, 10.486, 21.265], [3.549, 9.342, 17.998], [0.319, 9.573, 14.252], [6.562, 0.891, 16.863], [1.199, 1.705, 16.189], [4.495, 10.466, 13.342], [8.376, 2.315, 12.628], [3.16, 5.502, 19.833], [0.707, 7.632, 15.168], [5.084, 10.432, 21.541], [5.112, 4.504, 16.43], [8.38, 6.772, 19.224], [1.366, 6.86, 20.065], [8.309, 0.416, 18.25], [2.678, 9.671, 11.539], [8.329, 3.27, 14.972], [7.736, 5.205, 16.168], [3.27, 6.322, 11.477]]}, "structure_after_r2SCAN": {"cell_angstrom": [10.5, 10.5, 31.0], "elements": "O Si Si Si O O O Si O O O O O O O Si O O Si Si O O Si O O Si O O Si O Si O Si O Si O O O Si O O O O O Si Si O O O Si O O O O Si O O Si O O O O O Si O Si O Si Si Si O O O O O Hf O Hf O O Hf Hf Hf Hf Hf O O O Hf O O O O Hf O Hf O O O O O O O O O O O O O Hf O Hf Hf O Hf Hf O O O O Hf Hf O O O Hf O O Hf O Hf Hf Hf O O O Hf O O O O Hf O O Tb O O O O Tb O O Tb O Tb O O Tb Tb Tb Tb O O O O O O Tb Tb O O Tb O Tb", "tags": "111010100110101011000100100011101000011111101111011010101000010100111010111121111111212121222221221212221222122122211111211122211122221122122121111111111111111111111111111111", "positions_angstrom": [[9.204, 7.115, 11.116], [5.943, 8.829, 10.502], [1.08, 10.226, 11.154], [6.634, 8.382, 7.655], [4.727, 7.819, 10.541], [3.826, 2.789, 8.97], [9.063, 8.405, 13.491], [9.465, 2.589, 8.423], [0.504, 2.255, 7.959], [0.119, 3.677, 11.997], [0.293, 9.033, 10.434], [0.215, 10.23, 7.916], [9.822, 4.972, 14.122], [9.564, 5.928, 6.235], [5.322, 10.314, 10.919], [0.152, 10.073, 6.281], [2.25, 0.268, 14.858], [4.654, 6.152, 13.444], [8.408, 1.641, 5.986], [4.251, 2.934, 7.43], [5.741, 6.997, 7.657], [2.61, 6.022, 15.885], [5.97, 5.375, 7.578], [7.142, 5.053, 6.514], [8.237, 4.349, 10.942], [5.689, 0.572, 6.248], [8.088, 7.968, 7.112], [10.138, 7.206, 8.546], [9.206, 3.119, 11.433], [0.346, 0.307, 12.418], [6.707, 4.433, 10.521], [8.391, 1.663, 7.621], [4.17, 2.987, 10.533], [6.766, 9.087, 9.097], [2.854, 0.858, 6.294], [1.548, 0.157, 5.622], [4.211, 0.313, 5.578], [1.343, 0.921, 10.108], [0.011, 7.448, 10.124], [10.151, 5.597, 19.382], [5.852, 3.03, 10.803], [7.462, 6.55, 13.298], [3.579, 4.291, 11.178], [4.683, 4.481, 7.131], [0.674, 4.401, 13.371], [6.112, 5.622, 13.024], [4.465, 7.395, 17.997], [9.357, 2.299, 10.021], [3.076, 2.492, 6.369], [6.555, 4.636, 17.094], [1.328, 6.657, 10.502], [6.43, 4.784, 9.014], [6.308, 4.116, 13.636], [9.149, 4.119, 8.026], [1.361, 6.975, 16.288], [2.651, 0.53, 7.904], [6.049, 5.601, 11.4], [9.586, 7.378, 7.012], [9.504, 0.503, 5.587], [8.792, 3.213, 5.587], [6.974, 1.133, 5.397], [3.787, 1.709, 11.489], [6.045, 9.573, 6.742], [3.964, 0.108, 11.742], [5.433, 1.809, 7.285], [8.686, 4.574, 6.532], [7.077, 8.596, 11.662], [8.245, 7.692, 12.288], [3.829, 0.61, 14.722], [1.196, 0.878, 8.538], [0.121, 5.976, 16.743], [10.424, 8.464, 6.115], [10.164, 0.509, 19.866], [5.247, 0.522, 18.515], [1.365, 2.92, 21.67], [10.066, 4.398, 21.24], [10.126, 1.557, 23.663], [3.09, 4.322, 21.299], [4.859, 8.131, 21.821], [8.513, 2.888, 21.756], [0.003, 4.258, 17.79], [4.796, 1.642, 20.088], [10.063, 9.547, 21.362], [6.672, 9.291, 21.416], [6.626, 5.336, 25.052], [10.113, 3.037, 19.56], [4.878, 9.288, 25.416], [1.292, 5.423, 21.482], [4.878, 7.92, 23.946], [3.216, 2.972, 19.776], [3.122, 4.085, 23.466], [6.626, 6.804, 23.657], [10.13, 4.085, 23.469], [10.126, 5.334, 25.055], [3.124, 1.556, 23.661], [9.916, 9.928, 17.854], [4.874, 4.038, 25.416], [1.379, 9.284, 25.418], [1.806, 3.696, 17.51], [10.125, 6.804, 23.662], [5.099, 5.395, 21.182], [1.378, 4.038, 25.428], [1.376, 1.227, 25.478], [8.376, 1.231, 25.477], [4.826, 2.931, 21.844], [8.373, 6.482, 25.475], [6.633, 4.083, 23.469], [4.877, 1.229, 25.47], [3.102, 0.445, 19.859], [4.877, 2.67, 23.945], [6.634, 9.333, 23.463], [1.434, 1.557, 20.024], [1.376, 7.919, 23.943], [1.375, 6.481, 25.476], [8.377, 7.921, 23.944], [8.461, 1.711, 19.912], [4.568, 10.436, 16.001], [10.126, 10.696, 16.011], [10.02, 8.486, 19.614], [1.296, 8.266, 21.788], [10.126, 10.581, 25.049], [3.125, 9.639, 21.444], [1.363, 0.248, 21.592], [1.69, 7.936, 17.567], [3.128, 6.805, 23.661], [6.629, 10.584, 25.048], [10.128, 9.334, 23.462], [8.433, 8.263, 21.87], [6.665, 4.169, 21.354], [6.452, 5.394, 18.553], [1.376, 2.672, 23.952], [8.378, 2.674, 23.95], [3.126, 10.581, 25.048], [8.382, 4.039, 25.427], [9.807, 2.993, 16.495], [1.371, 0.54, 18.002], [3.125, 5.333, 25.053], [6.63, 1.555, 23.658], [3.206, 8.404, 19.904], [4.878, 6.481, 25.478], [8.38, 9.288, 25.419], [4.826, 7.066, 19.943], [3.126, 9.333, 23.461], [6.603, 8.096, 19.801], [9.066, 6.848, 15.194], [7.146, 1.474, 14.766], [1.896, 5.441, 13.114], [7.021, 3.081, 17.073], [1.426, 3.328, 14.379], [3.523, 4.448, 14.378], [8.226, 5.367, 21.051], [8.902, 8.259, 17.187], [3.601, 5.31, 17.648], [6.629, 2.663, 19.911], [6.176, 1.895, 12.952], [4.167, 2.2, 14.59], [8.079, 10.704, 21.153], [3.488, 9.536, 17.883], [0.25, 9.718, 14.205], [6.553, 0.963, 16.782], [1.201, 1.866, 16.105], [4.485, 10.517, 13.306], [8.37, 2.402, 12.62], [3.135, 5.729, 19.753], [0.714, 7.755, 15.05], [5.06, 10.647, 21.417], [5.111, 4.643, 16.316], [8.323, 6.956, 18.977], [1.315, 7.075, 19.92], [8.277, 0.577, 18.19], [2.63, 9.724, 11.569], [8.282, 3.386, 14.899], [7.761, 5.356, 16.235], [3.226, 6.405, 11.433]]}, "notes_on_the_results": {"known_limit": "Where our DFT code holds a lanthanide's 4f shell in the core, it uses pslibrary's PAW files with an added f projector. That projector was set by agreement with VASP, so a repeat in VASP isn't wholly independent. "}, "run_times": ["melt and quench of 2 cells with the learned potential PET-MAD, 64 runs (174 atoms): 2,714 to 5,619 s each on 4 vCPUs (AMD EPYC, Intel Xeon).", "r²SCAN relaxation in our DFT code, 128 runs (174 atoms): 144 to 793 s each on 16 vCPUs (AMD EPYC, Intel Xeon).", "HSE06 single point in our DFT code, 4 runs (174 atoms): 538 to 1,112 s each on 16 vCPUs (AMD EPYC, Intel Xeon)."]}